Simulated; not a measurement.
{"formula": "Tl2CuRhF6", "space_group": "Fm-3m", "property": "relaxed structure and formation energy", "method": {"name": "r²SCAN", "program": "our DFT code", "known_error": "On oxides and halides in our tests, it missed measured formation enthalpies by 0.07 eV per atom and volumes by 1% on average. Its competing phases and elements may have used any of our builds. Put on one zero, their energies agreed within 0.13 meV per atom in nine of ten, but about one magnetic run in fifty ended in another state."}, "notes": ["A learned potential took the relaxation's first steps, and DFT finished it. No distortion of lower symmetry was looked for, except any that an order of spins or orbitals brings, so the crystal may be unstable against one.", "The values with spin–orbit coupling rest on a further run, with no atom moved. All the others leave it out. In our tests on six compounds, our DFT code and VASP differed by 0.01 eV per atom on average in the coupling's effect on the formation energy.", "The hull is built from a list of measured and predicted phases of these elements, in the same method. Most of those were relaxed by a learned potential and then loosely by DFT, which in a few left the potential's cell as it was.", "In our tests the cohesive energies of 22 transition metals missed by 0.4 eV per atom on average, and a compound carries its elements' errors in proportion.", "Without spin–orbit coupling, which lowers free atoms of Tl, Pb, Bi and Po, the cohesive energy is too high.", "The formation energy is relative to hcp Tl, fcc Cu, fcc Rh and F₂ molecules.", "Our list of phases has no other structure of this formula, so none was compared.", "r²SCAN puts Cu's and Ag's filled d levels too high, so such a compound's gap is typically 1 to 2 eV too narrow, and can close."], "caution": "Some of these results are doubtful; see the notes after them.", "values": {"formation_energy_eV_per_atom": -1.805, "energy_above_hull_meV_per_atom": 41, "cohesive_energy_eV_per_atom": 3.68, "band_gap_eV": 0.57, "gap_is_direct": false, "least_direct_gap_eV": 0.84, "density_g_per_cm3": 7.92, "volume_Å3_per_atom": 14.45, "magnetic_order": "none", "formation_energy_with_spin_orbit_eV_per_atom": -1.767, "band_gap_with_spin_orbit_eV": 0.54, "least_direct_gap_with_spin_orbit_eV": 0.81, "dimensions_of_bonding": 3, "is_polar": false, "nearest_neighbours_Å": {"Rh–F": 2.05, "Cu–F": 2.12, "Tl–F": 2.95}, "neighbours": {"Tl": "12 F at 2.95 Å [TlF₁₂ cuboctahedron]", "Cu": "6 F at 2.12 Å [CuF₆ octahedron]", "Rh": "6 F at 2.05 Å [RhF₆ octahedron]", "F": "1 Rh at 2.05 Å, 1 Cu at 2.12 Å (Rh–F–Cu 180°) and 4 Tl at 2.95 Å"}, "shortest_distances_of_other_pairs_Å": {"Tl–Cu": 3.61, "Tl–Rh": 3.61}, "lowest_mixture_of_other_formulas": [{"formula": "TlCuF3", "space_group": "I4/mcm", "share_of_atoms": 0.5, "formation_energy_eV_per_atom": -1.91, "structure_is_from": "our own calculations"}, {"formula": "TlRhF4", "space_group": "C2/c", "share_of_atoms": 0.3, "formation_energy_eV_per_atom": -1.897, "structure_is_from": "OQMD"}, {"formula": "Tl3RhF6", "space_group": "C2/m", "share_of_atoms": 0.167, "formation_energy_eV_per_atom": -1.935, "structure_is_by_analogy": true}, {"formula": "Rh", "share_of_atoms": 0.033}], "energy_above_that_mixture_meV_per_atom": 41}, "structure": {"cell": {"a": 8.33}, "sites": [["Tl", "8c", 0.25, 0.25, 0.25], ["Cu", "4a", 0, 0, 0], ["Rh", "4b", 0.5, 0.5, 0.5], ["F", "24e", 0.2543, 0, 0]], "relaxed_in": "r²SCAN", "before_relaxation": {"source": "a calculated one from the Open Quantum Materials Database", "space_group": "Fm-3m", "cell": {"a": 8.202}, "sites": [["Tl", "8c", 0.25, 0.25, 0.25], ["Cu", "4a", 0, 0, 0], ["Rh", "4b", 0.5, 0.5, 0.5], ["F", "24e", 0.2501, 0, 0]]}}, "notes_on_the_results": {"notes": ["With a gap as narrow as this crystal's, r²SCAN can put the wrong valley lowest, as it does in Ge.", "Through its 12 F, Tl shares faces with 6 Tl, 4 Cu and 4 Rh, and corners with 12 Tl. Through its 6 F, Cu shares faces with 8 Tl, and corners with 6 Rh. Through its 6 F, Rh shares faces with 8 Tl, and corners with 6 Cu.", "No moments survive from a start with parallel spins.", "The band gap is indirect, from L to X. The least direct gap lies at X."]}, "run_times": {"relaxation_and_ground_state": ["The learned potential PET-MAD, first guess at the structure, which DFT may not use (10 atoms): 12 s on 4 vCPUs (AMD EPYC).", "Our DFT code, r²SCAN single point, 3 runs (10 atoms): from 3 s (5×5×5 k-mesh) to 12 s (8×8×8 k-mesh) on 4 vCPUs, summing to 24 s.", "Our DFT code, r²SCAN relaxation, 2 runs (10 atoms): 5 s (5×5×5 k-mesh, 6 steps) and 6 s (7×7×7 k-mesh, 2 steps) on 4 vCPUs (AMD EPYC).", "Our DFT code, r²SCAN single point with band energies, 4 runs (10 atoms, 6×6×6 k-mesh): from 7 s (bands at 49 k-points) to 10 s (bands at 32 k-points) on 4 vCPUs, summing to 36 s.", "Our DFT code, r²SCAN+SOC single point with band energies (10 atoms, 5×5×5 k-mesh, bands at 9 k-points): 7 s on 4 vCPUs (AMD EPYC).", "Together these used 6.0 vCPU-minutes."]}}